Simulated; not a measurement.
{"formula": "GeO", "space_group": "P2_12_12_1", "property": "Pockels effect", "method": {"name": "r²SCAN perturbation theory for χ⁽²⁾, the Raman tensors, the Born charges and the vibrations at Γ, in a clamped cell at 0 K and at low optical frequency", "program": "The DFT code, with our own scripts for combining those by Veithen, Gonze and Ghosez's formula", "known_error": "In our tests on three crystals whose gaps in r²SCAN are under 1.5 eV, CdSe's r was 0.9 times the measured one, GaAs's 1.4 times, and CuCl's had the wrong sign."}, "notes": ["r is in Voigt's notation, with x, y and z along a, b and c. Symmetry gives the entries that aren't listed, and all change sign in the inverted crystal.", "Each largest value is over all polarisations of the light and directions of the field. The field's sense, which isn't given, is the one that makes r positive, and its parts' signs follow that.", "A field E changes the refractive index n by −n³rE/2.", "The remaining notes are on the crystal's structure and ground state.", "The gap in r²SCAN is typically 20 to 30% too narrow, by our tests."], "caution": "The crystal's structure or ground state is in some doubt; see the notes after the results.", "structure": {"cell": {"a": 4.622, "b": 5.033, "c": 10.605}, "sites": [["Ge", "4a", 0.1152, 0.0017, 0.4859], ["Ge", "4a", 0.2163, 0.7164, 0.7533], ["O", "4a", 0.013, 0.5307, 0.1889], ["O", "4a", 0.2127, 0.6589, 0.9364]], "relaxed_in": "r²SCAN", "starting_structure": "a calculated one from the Alexandria database"}, "values": {"largest_r_pm_per_V": 1.74, "largest_n3r_pm_per_V": 30.4, "largest_n3r_over_the_permittivity_along_the_field_pm_per_V": 2.61, "of_the_largest_r": {"light_polarised": "at θ = 45° from z and φ = 90° from x", "field": "along a", "electrons_part_pm_per_V": 0.14, "ions_part_pm_per_V": 1.6, "clamped_permittivity_along_the_field": 11.7, "vibrations_that_give_most": [{"frequency_cm-1": 98, "part_pm_per_V": 0.51, "kinetic_energy": "84% on Ge and 16% on O"}, {"frequency_cm-1": 156, "part_pm_per_V": 0.47, "kinetic_energy": "94% on Ge"}, {"frequency_cm-1": 465, "part_pm_per_V": 0.45, "kinetic_energy": "89% on O and 11% on Ge"}]}, "r_pm_per_V": {"r41": -1.74, "r52": -0.5, "r63": 0.42}, "electrons_parts_pm_per_V": {"r41": -0.14, "r52": -0.18, "r63": -0.15}, "ions_parts_pm_per_V": {"r41": -1.6, "r52": -0.32, "r63": 0.57}, "refractive_indices_for_light_polarised": {"along a": 2.368, "along b": 2.726, "along c": 2.469}}, "measured": ["Measured on GeO (amorphous): refractive index 1.78."], "ground_state": {"method": "r²SCAN", "program": "dft", "energy_above_hull_meV_per_atom": 190, "magnetic_order": "none"}, "notes_on_the_results": {"notes": ["The electrons' response keeps r²SCAN's own gap, which is about 1.2 eV on its k-mesh, though a mesh can miss the band edges. The cell is clamped, as above its acoustic resonances, so the part that a piezoelectric strain adds is left out.", "The product n³r is largest for about the same light and field as r.", "The ratio of n³r to the clamped permittivity along the field is largest for about the same light and field as r.", "The remaining notes are on the crystal's structure and ground state.", "Another structure of this formula, one built by analogy with a form of PbO, in space group Pca2_1, whose strongest bonds, judged by their lengths, form layers, lies 47 meV per atom below the crystal."]}, "run_times": {"this_property": ["r²SCAN DFPT Raman tensors and χ⁽²⁾ with their ground state (16 atoms, 75 k-points, 288-point k-mesh for the density and further k-points of its own for the field's response): 24 min on 16 vCPUs (Intel Xeon).", "r²SCAN DFPT Γ-point phonons, permittivity and Born charges with their ground state (16 atoms, 100 k-points, further k-points of its own for the field's response): 11 min on 4 vCPUs (Intel Xeon Platinum 8488C).", "Together these used 7.1 vCPU-hours."]}}